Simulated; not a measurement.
{"formula": "Ag5ClF4", "space_group": "I4/m", "property": "refractive index and optical absorption", "method": {"name": "r²SCAN by independent particles, moved to HSE06's gap, without excitons, local fields, phonons or spin–orbit coupling", "program": "dft", "known_error": "In our tests on 54 crystals with direct gaps over 1.2 eV, it missed the refractive index measured below the gap by 3% on average, while Abbe numbers were about a quarter too high, and absorption near the edge was often only half the measured."}, "notes": ["The onsets share the error of HSE06's gap. In our tests on 80 compounds of Cu or Ag, HSE06 missed the measured gap by 0.35 eV on average, and was usually too narrow.", "The remaining notes are on the crystal's structure and ground state.", "r²SCAN puts Cu's and Ag's filled d levels too high, so such a compound's gap is typically 1 to 2 eV too narrow, and can close."], "caution": "Some of these results are doubtful; see the notes after them.", "structure": {"cell": {"a": 7.919, "c": 5.074}, "sites": [["Ag", "2a", 0, 0, 0], ["Ag", "8h", 0.1745, 0.3914, 0], ["Cl", "2b", 0, 0, 0.5], ["F", "8h", 0.1102, 0.6991, 0]], "relaxed_in": "r²SCAN", "starting_structure": "a calculated one from the Alexandria database"}, "values": {"refractive_index_at_long_wavelengths": 1.98, "electronic_permittivity": 3.93, "refractive_index_at_589_nm": 2.07, "birefringence_at_long_wavelengths": 0.005, "birefringence_at_589_nm": 0.003, "abbe_number": null, "onset_of_direct_absorption_at_1_per_μm_eV": 2.9, "onset_above_band_gap_eV": 1.36, "onset_of_direct_absorption_at_10_per_μm_eV": 3.63, "direct_absorption_at_589_nm_per_μm": 0.26, "efficiency_of_an_ideal_solar_cell_0.5_μm_thick_by_direct_absorption_percent": 6.8}, "ground_state": {"method": "r²SCAN", "program": "dft", "energy_above_hull_meV_per_atom": 7, "magnetic_order": "none"}, "notes_on_the_results": {"notes": ["Every transition is moved up by 1.24 eV, which makes the least direct gap 1.99 eV, as in HSE06. The band gap in HSE06 is 1.54 eV, and without phonons nothing is absorbed between the two.", "The transition across r²SCAN's least direct gap, at Γ, is weak: its Kane energy 2|p|²/m is 0.04 eV, as a mean over polarisations (0.06 across c and 0.00 along c). That is summed over the 2 transitions within about 0.03 eV of the lowest. The first transition at that point whose mean Kane energy is 1 eV or more lies 2.91 eV higher.", "Direct absorption that is under 1 per μm, but can still matter in a thick piece, begins at the least direct gap of 1.99 eV.", "Some polarisation reaches 1 per μm at 2.82 eV, and at 2.93 eV all of them do, a spread of 0.10 eV. By axis, it is first reached at 2.93 eV across c and 2.82 eV along c.", "Up to 9 eV, the mean ε₂, smoothed by 0.1 eV, has peaks of 2.6 at 4.6 eV, 2.6 at 6.6 eV and 2.5 at 7.6 eV.", "Light of 589 nm lies above the direct gap, so the index there is the real part of a complex one, which we haven't tested and which can change fast with the wavelength. The mean index rises by 0.0678 from 656 to 486 nm, for an Abbe number of 15.8, which doesn't count, since the crystal absorbs at or near those wavelengths.", "Sunlight (AM1.5G) offers 27.8 mA/cm² above the band gap of 1.54 eV, of which a film 500 nm thick on a mirror, with no reflection at its front, absorbs 6.1 by direct transitions. With only the radiative loss of a perfect absorber with that gap, a film's efficiency would be 6.8%. With so indirect a gap a real film also absorbs with a phonon's help, as silicon does, and could be far more efficient. That is as uncertain as the absorption near the edge.", "The shift exceeds the gap that it corrects, so the strength of the absorption near the edge is uncertain."]}, "run_times": {"this_property": ["HSE06 single point with band energies (10 atoms, 6×6×6 k-mesh, bands at 3 k-points): 36 s on 16 vCPUs (AMD EPYC).", "r²SCAN single point with independent-particle optics (10 atoms, 256 k-points, 128-point k-mesh for the optics, 99 bands, k·p interpolation between the k-points): 48 s on 4 vCPUs (Intel Xeon).", "r²SCAN single point with independent-particle optics (10 atoms, 256 k-points, 1 k-point for the optics, 14 empty bands): 18 s on 4 vCPUs (Intel Xeon).", "Together these used 14 vCPU-minutes."]}}